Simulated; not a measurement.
{"formula": "ZrSiO4", "space_group": "I4_1/amd", "property": "a dopant's or impurity's charge states, levels and formation energy", "of": {"defect": "Au on Si's site"}, "series": ["Guests on Si's site in ZrSiO4 (I4_1/amd)", "Au on Si's site in different crystals"], "results": {"r²SCAN": {"method": {"name": "r²SCAN supercell at one k-point, searched from several starting structures in PBEsol, corrected for its size, and set against HSE06's band edges, with the energies of the states that are stable or nearly so from a larger supercell of 252 atoms", "program": "VASP 6.6.1 for the supercells and the alignment of the band edges, and our DFT code for the host's permittivities, gap in HSE06 and competing phases, with our own scripts for the search, the relaxations and the size correction", "known_error": "As it's run here, against 33 measured levels of 4d and 5d metals on a site (21 in Si or Ge), this method was 0.18 eV off on average, or 14% of the gap (35% at worst), and mostly too high, where guessing mid-gap is 26% off. Any that it didn't find in the gap (5) count as at its edge. That passed our mark. The tests of the method as it's run here weren't blind: the calculation, and our rules for which values count, were refined after results on those cases had been seen, though nothing was fitted to them. Formation energies were checked only for 8 interstitial 3d metals in Si, and were 0.43 eV (16%) from measured ones on average, and mostly too low.", "formation_energies": "They are VASP's, all lowered by 0.07 eV, which is our DFT code's difference from it on single points at a charge of −1, each with its own elements. That is because VASP's PAW files here are lighter."}, "values": {"host_band_gap_in_HSE06_eV": 6.45, "stable_charges": [1, 0, -1, -2, -3], "transition_levels": [{"charges": "+1/0", "above_valence_band_eV": 1.36, "below_conduction_band_eV": 5.09}, {"charges": "0/-1", "above_valence_band_eV": 2.17, "below_conduction_band_eV": 4.27}, {"charges": "-1/-2", "above_valence_band_eV": 3.5, "below_conduction_band_eV": 2.95}, {"charges": "-2/-3", "above_valence_band_eV": 4.05, "below_conduction_band_eV": 2.4}], "formation_energy_with_fermi_level_at_valence_band_top_eV": {"+1": 4.38, "0": 5.73, "-1": 7.91, "-2": 11.41, "-3": 15.46}, "formation_energy_with_fermi_level_in_mid_gap_eV": 4.68, "growth_for_these_energies": {"favours_the_defect": "most", "chemical_potentials_from_elements_at_0_K_eV": {"Au": 0.0, "Si": -7.11}, "in_equilibrium_with": ["elemental Au", "O₂ gas at 1000 K and 1 bar", "solid ZrO₂ from the Materials Project"]}, "unpaired_electrons": {"+1": 0, "0": 1, "-1": 0, "-2": 1, "-3": 0}, "capture_of_a_carrier": {"charge_before": -2, "captures": "hole", "zero_phonon_line_eV": 3.5, "relaxation_energy_eV": 1.02, "mean_phonon_energy_meV": null, "huang_rhys_factor": null, "classical_barrier_to_nonradiative_capture_eV": null, "emission_peak_if_radiative_eV": 2.48, "emission_width_at_300_K_eV": null}}, "bader_charges": {"method": "Bader's partition of r²SCAN's density in our DFT code, on VASP's structures and spins, in units of e. They are usually much smaller than formal charges.", "by_the_cell's_charge": {"+1": {"guest": 1.52, "atom_that_it_replaces": 3.32, "nearest_neighbours": [{"element": "O", "count": 4, "mean_charge": -0.93, "in_the_perfect_crystal": -1.52}]}, "0": {"guest": 1.34, "atom_that_it_replaces": 3.32, "nearest_neighbours": [{"element": "O", "count": 4, "mean_charge": -1.03, "in_the_perfect_crystal": -1.52}]}, "−1": {"guest": 1.16, "atom_that_it_replaces": 3.32, "nearest_neighbours": [{"element": "O", "count": 4, "mean_charge": -1.11, "in_the_perfect_crystal": -1.52}]}, "−2": {"guest": 0.86, "atom_that_it_replaces": 3.32, "nearest_neighbours": [{"element": "O", "count": 4, "mean_charge": -1.16, "in_the_perfect_crystal": -1.52}]}, "−3": {"guest": 0.45, "atom_that_it_replaces": 3.32, "nearest_neighbours": [{"element": "O", "count": 2, "mean_charge": -1.15, "in_the_perfect_crystal": -1.52}]}}}, "second_code": {"method": "Our DFT code repeated the stable states in r²SCAN as single points on VASP's structures and spins, with its own PAW files and its own energies of the elements. It then searched each for a lower electronic state, with the spin free and the atoms held. The structures, the band edges, any change in a larger supercell and any hydrogen-like estimate are taken from the first calculation, so those aren't checked.", "levels_above_valence_band": {"(+1/0)": {"VASP_eV": 1.36, "dft_eV": 1.39, "difference_as_percent_of_the_gap": 0.5}, "(0/−1)": {"VASP_eV": 2.17, "dft_eV": 2.19, "difference_as_percent_of_the_gap": 0.2}, "(−1/−2)": {"VASP_eV": 3.5, "dft_eV": 3.49, "difference_as_percent_of_the_gap": -0.1}, "(−2/−3)": {"VASP_eV": 4.05, "dft_eV": 4.04, "difference_as_percent_of_the_gap": -0.1}}, "formation_energy_from_the_elements_in_mid_gap": {"VASP_eV": 11.86, "dft_eV": 11.79, "difference_as_percent": -0.6}, "search_by_charge": {"+1": "It found no state more than 0.05 eV lower.", "0": "It found no state more than 0.05 eV lower.", "−1": "It found no state more than 0.05 eV lower.", "−2": "It found no state more than 0.05 eV lower.", "−3": "It found no state more than 0.05 eV lower."}}, "g0w0": {"method": "Our DFT code ran G₀W₀ from r²SCAN, without spin–orbit coupling, on the host's own cell, with a k-mesh of 3×3×3, and on the defect's closed shells, with the supercell's 96 sites and one k-point. A closed shell's quasiparticle gives the level with the atoms held, and our own code corrects that for the cell's size, taking its charge as a point. VASP's energy of the relaxation that follows is added where an electron leaves, and subtracted where one arrives. A level that takes several electrons at once is the mean of its steps. These levels weren't converged in the cell's size or checked against measurements, and a d or f level can depend strongly on the functional from which G₀W₀ starts.", "host's_gap_eV": 7.19, "levels": {"(+1/0)": {"r²SCAN's_level_as_percent_of_HSE06's_gap": 21, "G₀W₀'s_level_above_its_valence_band_eV": 1.39, "as_percent_of_its_gap": 19, "steps": [{"from_charge": 1, "to_charge": 0, "G₀W₀'s_level_with_the_atoms_held_eV": 2.6, "r²SCAN's_relaxation_energy_eV": 1.3, "change_in_a_larger_supercell_eV": 0.09}]}, "(0/−1)": {"r²SCAN's_level_as_percent_of_HSE06's_gap": 34, "G₀W₀'s_level_above_its_valence_band_eV": 2.27, "as_percent_of_its_gap": 32, "steps": [{"from_charge": -1, "to_charge": 0, "G₀W₀'s_level_with_the_atoms_held_eV": 1.51, "r²SCAN's_relaxation_energy_eV": 0.7, "change_in_a_larger_supercell_eV": 0.06}]}, "(−1/−2)": {"r²SCAN's_level_as_percent_of_HSE06's_gap": 54, "G₀W₀'s_level_above_its_valence_band_eV": 3.67, "as_percent_of_its_gap": 51, "steps": [{"from_charge": -1, "to_charge": -2, "G₀W₀'s_level_with_the_atoms_held_eV": 5.37, "r²SCAN's_relaxation_energy_eV": 1.67, "change_in_a_larger_supercell_eV": -0.03}]}, "(−2/−3)": {"r²SCAN's_level_as_percent_of_HSE06's_gap": 63, "G₀W₀'s_level_above_its_valence_band_eV": 4.24, "as_percent_of_its_gap": 59, "steps": [{"from_charge": -3, "to_charge": -2, "G₀W₀'s_level_with_the_atoms_held_eV": 3.32, "r²SCAN's_relaxation_energy_eV": 0.94, "change_in_a_larger_supercell_eV": -0.03}]}}}}, "HSE06": {"method": {"name": "HSE06 supercell at one k-point, with the atoms relaxed from where r²SCAN left them after a search in PBEsol, and also from where the other hybrid did, and corrected for its size, with r²SCAN's changes of energy in a larger supercell of 252 atoms", "program": "Our DFT code, after the semilocal runs in VASP 6.6.1, with our own scripts for the search, the relaxations and the size correction", "known_error": "As it's run here, against 33 measured levels of 4d and 5d metals on a site (21 in Si or Ge), this method was 0.12 eV off on average, or 10% of the gap (32% at worst), and mostly too high, where guessing mid-gap is 26% off. Any that it didn't find in the gap (6) count as at its edge. That passed our mark. The tests of the method as it's run here weren't blind: the calculation, and our rules for which values count, were refined after results on those cases had been seen, though nothing was fitted to them."}, "values": {"host_band_gap_eV": 6.46, "stable_charges": [1, 0, -1, -2, -3], "transition_levels": [{"charges": "+1/0", "above_valence_band_eV": 1.12, "below_conduction_band_eV": 5.34}, {"charges": "0/-1", "above_valence_band_eV": 1.93, "below_conduction_band_eV": 4.53}, {"charges": "-1/-2", "above_valence_band_eV": 3.43, "below_conduction_band_eV": 3.02}, {"charges": "-2/-3", "above_valence_band_eV": 4.04, "below_conduction_band_eV": 2.42}], "capture_of_a_carrier": {"charge_before": -2, "captures": "hole", "zero_phonon_line_eV": 3.43, "relaxation_energy_eV": 1.05, "mean_phonon_energy_meV": null, "huang_rhys_factor": null, "classical_barrier_to_nonradiative_capture_eV": null, "emission_peak_if_radiative_eV": 2.38, "emission_width_at_300_K_eV": null}}}, "DD-RSH-CAM": {"method": {"name": "DD-RSH-CAM supercell at one k-point, with the atoms relaxed from where r²SCAN left them after a search in PBEsol, and also from where the other hybrid did, and from its own state with a further hole, and corrected for its size, with r²SCAN's changes of energy in a larger supercell of 252 atoms", "program": "Our DFT code, after the semilocal runs in VASP 6.6.1, with our own scripts for the search, the relaxations and the size correction", "known_error": "As it's run here, against 31 measured levels of 4d and 5d metals on a site (21 in Si or Ge), this method was 0.17 eV off on average, or 13% of the gap (32% at worst), and mostly too high, where guessing mid-gap is 25% off. Any that it didn't find in the gap (6) count as at its edge. That passed our mark. It gave no value for 2 more. The tests of the method as it's run here weren't blind: the calculation, and our rules for which values count, were refined after results on those cases had been seen, though nothing was fitted to them."}, "values": {"host_band_gap_eV": 8.0, "stable_charges": [1, 0, -1, -2, -3], "transition_levels": [{"charges": "+1/0", "above_valence_band_eV": 1.66, "below_conduction_band_eV": 6.34}, {"charges": "0/-1", "above_valence_band_eV": 2.86, "below_conduction_band_eV": 5.14}, {"charges": "-1/-2", "above_valence_band_eV": 4.12, "below_conduction_band_eV": 3.87}, {"charges": "-2/-3", "above_valence_band_eV": 5.01, "below_conduction_band_eV": 2.99}], "capture_of_a_carrier": {"charge_before": -2, "captures": "hole", "zero_phonon_line_eV": 4.12, "relaxation_energy_eV": 1.09, "mean_phonon_energy_meV": null, "huang_rhys_factor": null, "classical_barrier_to_nonradiative_capture_eV": null, "emission_peak_if_radiative_eV": 3.04, "emission_width_at_300_K_eV": null}}}}, "agreement": "The functionals r²SCAN, HSE06 and DD-RSH-CAM agree that this defect can turn positive (a donor level) or negative (an acceptor level), and that it is stable at a charge of +1, 0, −1, −2 and −3. A level counts here however deep it is, and needn't dope the crystal. Of the levels that can be compared, (0/−1) differs most: r²SCAN, HSE06 and DD-RSH-CAM put it 34%, 30% and 36% of the way up their gaps, and differ by 6% of the gap. These results aren't independent: the hybrids start from r²SCAN's structures and spins, from each other's, or from their own with a further hole, and try no other charge, and r²SCAN takes HSE06's band edges.", "formation_energy_from_the_elements_in_mid_gap": {"about": "The guest comes from its element at 0 K, and any atom that it replaces returns to its own, so no compound limits their chemical potentials. The Fermi level is in the middle of HSE06's gap, and each method has its own lowest charge there. The elements have r²SCAN's structures and magnetic orders in each method, but for weak moments and moves worth under 0.05 eV, and any change that r²SCAN found in a larger supercell is added in each, unless the notes on HSE06 say otherwise. Unless it's noted otherwise, the r²SCAN and rev-vdW-DF2 values are VASP's, shifted by our DFT code's difference from it on single points in r²SCAN. The HSE06 value comes from the same code and supercells as its levels, with no dispersion forces. The rev-vdW-DF2 value comes from single points in VASP on r²SCAN's structures and spins, at each charge within 0.5 eV of the lowest in r²SCAN. HSE06's and rev-vdW-DF2's formation energies haven't been checked against measurements.", "r²SCAN": {"program": "VASP, shifted towards our DFT code", "charge": -1, "energy_eV": 11.79}, "HSE06": {"program": "our DFT code", "charge": -1, "energy_eV": 11.95, "by_charge_with_fermi_level_at_valence_band_top_eV": {"+1": 12.13, "0": 13.25, "−1": 15.18, "−2": 18.61, "−3": 22.65}}, "rev-vdW-DF2": {"program": "VASP, shifted towards our DFT code", "charge": -1, "energy_eV": 11.24}, "agreement": {"on_the_sign": "they agree", "spread_eV": 0.71, "spread_as_percent_of_the_mean_size": 6}}, "explaining_quantities": {"about": "These are for the first supercell, and the charges that came out stable, except those whose energy is only an estimate. Each functional relaxes from the last one's structure, and stops once it's predicted to gain under 8 meV more (16 in r²SCAN, after its first step), so distances may be a few hundredths of an Å off its own minimum, or still the last one's. One k-point can split bonds that should be equal, by as much as 6% for a soft centre in a narrow gap, and so a splitting of that size doesn't show a real distortion. A guest's move off its site may be false too. Orbitals are Kohn–Sham ones at the supercell's one k-point, which misses the band edges, and count from that functional's own valence-band top with no correction for the cell's charge, so they aren't transition levels. The nearest atoms needn't all be bonded.", "host_band_edges_on_r²SCAN's_structure_with_the_mean_potentials_aligned": {"r²SCAN": {"valence_band_top_eV": 0.0, "conduction_band_bottom_eV": 5.23}, "HSE06": {"valence_band_top_eV": -0.82, "conduction_band_bottom_eV": 5.63}}, "host_static_permittivity_in_r²SCAN_principal_values": [11.9, 12.6, 12.6], "r²SCAN": {"moments_and_shares": "within VASP's atomic spheres", "nearest_atoms_of_the_replaced_atom_Å": {"O": [1.62, 1.62, 1.62, 1.62]}, "by_charge": {"+1": {"nearest_atoms_Å": {"O": [1.88, 1.89, 1.89, 1.9]}, "guest_off_its_site_Å": 0.05, "largest_move_of_a_host_atom_Å": 0.38, "the_cell's_moment_μB": 0, "highest_filled_orbital": {"eV": -0.05, "percent_on_the_guest": 0}, "lowest_empty_orbital": {"eV": 1.15, "percent_on_the_guest": 39}}, "0": {"nearest_atoms_Å": {"O": [1.93, 1.93, 1.93, 1.93]}, "guest_off_its_site_Å": 0.01, "largest_move_of_a_host_atom_Å": 0.55, "the_cell's_moment_μB": 1, "moment_on_the_guest_μB": 0.27, "highest_filled_orbital": {"eV": 0.5, "percent_on_the_guest": 30}, "lowest_empty_orbital": {"eV": 1.19, "percent_on_the_guest": 35}}, "-1": {"nearest_atoms_Å": {"O": [1.96, 1.96, 1.96, 1.96]}, "guest_off_its_site_Å": 0.02, "largest_move_of_a_host_atom_Å": 0.61, "the_cell's_moment_μB": 0, "highest_filled_orbital": {"eV": 1.14, "percent_on_the_guest": 37}, "lowest_empty_orbital": {"eV": 3.22, "percent_on_the_guest": 46}}, "-2": {"nearest_atoms_Å": {"O": [1.94, 1.94, 2.26, 2.28]}, "guest_off_its_site_Å": 0.73, "largest_move_of_a_host_atom_Å": 0.61, "the_cell's_moment_μB": 1, "moment_on_the_guest_μB": 0.46, "highest_filled_orbital": {"eV": 1.98, "percent_on_the_guest": 49}, "lowest_empty_orbital": {"eV": 2.76, "percent_on_the_guest": 53}}, "-3": {"nearest_atoms_Å": {"O": [1.94, 1.96, 2.45, 2.46]}, "guest_off_its_site_Å": 0.91, "largest_move_of_a_host_atom_Å": 0.79, "the_cell's_moment_μB": 0, "highest_filled_orbital": {"eV": 2.38, "percent_on_the_guest": 55}, "lowest_empty_orbital": {"eV": 5.25, "percent_on_the_guest": 0}}}}, "HSE06": {"moments_and_shares": "Hirshfeld's and Voronoi's, in our DFT code", "nearest_atoms_of_the_replaced_atom_Å": {"O": [1.62, 1.62, 1.62, 1.62]}, "by_charge": {"+1": {"nearest_atoms_Å": {"O": [1.85, 1.87, 1.87, 1.88]}, "guest_off_its_site_Å": 0.06, "largest_move_of_a_host_atom_Å": 0.36, "the_cell's_moment_μB": 0, "highest_filled_orbital": {"eV": -0.07, "percent_on_the_guest": 0}, "lowest_empty_orbital": {"eV": 2.21, "percent_on_the_guest": 35}}, "0": {"nearest_atoms_Å": {"O": [1.9, 1.9, 1.9, 1.9]}, "guest_off_its_site_Å": 0.01, "largest_move_of_a_host_atom_Å": 0.51, "the_cell's_moment_μB": 1, "moment_on_the_guest_μB": 0.32, "highest_filled_orbital": {"eV": 0.58, "percent_on_the_guest": 22}, "lowest_empty_orbital": {"eV": 2.34, "percent_on_the_guest": 32}}, "-1": {"nearest_atoms_Å": {"O": [1.94, 1.94, 1.95, 1.95]}, "guest_off_its_site_Å": 0.01, "largest_move_of_a_host_atom_Å": 0.58, "the_cell's_moment_μB": 0, "highest_filled_orbital": {"eV": 1.21, "percent_on_the_guest": 30}, "lowest_empty_orbital": {"eV": 4.6, "percent_on_the_guest": 42}}, "-2": {"nearest_atoms_Å": {"O": [1.92, 1.92, 2.24, 2.26]}, "guest_off_its_site_Å": 0.69, "largest_move_of_a_host_atom_Å": 0.57, "the_cell's_moment_μB": 1, "moment_on_the_guest_μB": 0.54, "highest_filled_orbital": {"eV": 2.29, "percent_on_the_guest": 43}, "lowest_empty_orbital": {"eV": 4.16, "percent_on_the_guest": 50}}, "-3": {"nearest_atoms_Å": {"O": [1.93, 1.94, 2.46, 2.46]}, "guest_off_its_site_Å": 0.89, "largest_move_of_a_host_atom_Å": 0.74, "the_cell's_moment_μB": 0, "highest_filled_orbital": {"eV": 2.7, "percent_on_the_guest": 50}, "lowest_empty_orbital": {"eV": 6.47, "percent_on_the_guest": 0}}}}, "DD-RSH-CAM": {"moments_and_shares": "Hirshfeld's and Voronoi's, in our DFT code", "nearest_atoms_of_the_replaced_atom_Å": {"O": [1.62, 1.62, 1.62, 1.62]}, "by_charge": {"+1": {"nearest_atoms_Å": {"O": [1.84, 1.85, 1.86, 1.87]}, "guest_off_its_site_Å": 0.09, "largest_move_of_a_host_atom_Å": 0.36, "the_cell's_moment_μB": 0, "highest_filled_orbital": {"eV": -0.06, "percent_on_the_guest": 0}, "lowest_empty_orbital": {"eV": 3.72, "percent_on_the_guest": 36}}, "0": {"nearest_atoms_Å": {"O": [1.87, 1.87, 1.99, 1.99]}, "guest_off_its_site_Å": 0.43, "largest_move_of_a_host_atom_Å": 0.52, "the_cell's_moment_μB": 1, "moment_on_the_guest_μB": 0.22, "highest_filled_orbital": {"eV": 0.44, "percent_on_the_guest": 25}, "lowest_empty_orbital": {"eV": 4.29, "percent_on_the_guest": 30}}, "-1": {"nearest_atoms_Å": {"O": [1.94, 1.94, 1.94, 1.94]}, "guest_off_its_site_Å": 0.0, "largest_move_of_a_host_atom_Å": 0.57, "the_cell's_moment_μB": 0, "highest_filled_orbital": {"eV": 1.28, "percent_on_the_guest": 28}, "lowest_empty_orbital": {"eV": 6.08, "percent_on_the_guest": 43}}, "-2": {"nearest_atoms_Å": {"O": [1.91, 1.91, 2.25, 2.27]}, "guest_off_its_site_Å": 0.69, "largest_move_of_a_host_atom_Å": 0.55, "the_cell's_moment_μB": 1, "moment_on_the_guest_μB": 0.58, "highest_filled_orbital": {"eV": 2.35, "percent_on_the_guest": 43}, "lowest_empty_orbital": {"eV": 5.73, "percent_on_the_guest": 52}}, "-3": {"nearest_atoms_Å": {"O": [1.93, 1.94, 2.47, 2.47]}, "guest_off_its_site_Å": 0.87, "largest_move_of_a_host_atom_Å": 0.69, "the_cell's_moment_μB": 0, "highest_filled_orbital": {"eV": 3.02, "percent_on_the_guest": 52}, "lowest_empty_orbital": {"eV": 7.98, "percent_on_the_guest": 0}}}}}, "structure": {"host": {"relaxed_in": "r²SCAN", "relaxed_by": "our DFT code", "origin_choice": 2, "cell": {"a": 6.623, "c": 5.988}, "sites": [["Zr", "4a", 0, 0.75, 0.125], ["Si", "4b", 0, 0.25, 0.375], ["O", "16h", 0, 0.066, 0.1958]], "starting_structure": "a measured one from the Crystallography Open Database"}, "defect_in_r²SCAN": {"supercell_vectors_Å": [[6.623, -6.623, 5.988], [6.623, 6.623, 5.988], [-6.623, -6.623, 5.988]], "the_16_nearest_atoms_from_the_guest_by_charge_Å": {"+1": [["O", -1.19, -0.05, 1.45], ["O", 0.14, 1.22, -1.43], ["O", 0.1, -1.23, -1.43], ["O", 1.26, 0.0, 1.43], ["Zr", 0.06, -0.01, -3.18], ["Zr", 0.04, -0.01, 3.19], ["O", -2.04, 0.0, -2.6], ["O", 0.04, 2.09, 2.62], ["O", 0.05, -2.11, 2.63], ["O", 2.16, -0.02, -2.63], ["O", -3.19, 1.19, -0.4], ["O", -3.19, -1.21, -0.4], ["O", -1.15, 3.22, 0.41], ["O", -1.15, -3.24, 0.41], ["O", 1.26, 3.23, 0.41], ["O", 1.25, -3.25, 0.41]], "0": [["O", -1.24, 0.4, 1.42], ["O", 1.23, -0.42, 1.42], ["O", 0.4, -1.24, -1.42], ["O", -0.42, 1.23, -1.43], ["Zr", -0.01, -0.01, 3.12], ["Zr", -0.01, -0.01, -3.13], ["O", 0.12, 2.12, 2.63], ["O", 2.11, 0.13, -2.63], ["O", -0.14, -2.13, 2.63], ["O", -2.13, -0.14, -2.64], ["O", 3.2, 1.17, -0.38], ["O", 1.17, 3.2, 0.37], ["O", -1.19, -3.22, 0.37], ["O", -3.22, -1.19, -0.38], ["O", 3.27, -1.24, -0.45], ["O", -1.24, 3.27, 0.45]], "-1": [["O", -0.5, 1.24, -1.43], ["O", 1.24, -0.5, 1.43], ["O", 0.47, -1.26, -1.43], ["O", -1.27, 0.47, 1.43], ["Zr", -0.02, -0.01, -3.07], ["Zr", -0.01, -0.01, 3.07], ["O", 0.16, 2.12, 2.64], ["O", 2.12, 0.16, -2.64], ["O", -2.15, -0.19, -2.64], ["O", -0.19, -2.15, 2.64], ["O", 1.16, 3.2, 0.37], ["O", 3.2, 1.16, -0.37], ["O", -3.23, -1.19, -0.37], ["O", -1.19, -3.23, 0.37], ["O", 3.28, -1.26, -0.47], ["O", -1.26, 3.28, 0.47]], "-2": [["O", -0.95, 0.89, -1.44], ["O", 0.87, -0.95, 1.45], ["O", -0.54, -1.77, -1.3], ["O", -1.79, -0.53, 1.31], ["O", 2.79, 0.7, -0.4], ["O", 0.69, 2.81, 0.4], ["O", 1.57, -0.46, -2.57], ["O", -0.48, 1.58, 2.58], ["Zr", -0.58, -0.52, -3.0], ["Zr", -0.54, -0.57, 3.0], ["Si", 2.77, -0.51, -1.48], ["Si", -0.53, 2.79, 1.49], ["Zr", 2.82, -0.53, 1.6], ["Zr", -0.55, 2.84, -1.59], ["O", 2.8, -1.74, -0.43], ["O", -1.76, 2.81, 0.44]], "-3": [["O", -1.18, 0.67, -1.39], ["O", 0.85, -1.01, 1.45], ["O", -0.63, -2.03, -1.23], ["O", -1.82, -0.85, 1.4], ["O", 0.72, 2.76, 0.53], ["O", 2.89, 0.5, -0.34], ["Zr", -0.53, 2.55, -1.47], ["Zr", -0.6, -0.76, -2.87], ["O", 1.57, -0.7, -2.49], ["O", -0.48, 1.38, 2.66], ["Si", -0.51, 2.59, 1.57], ["O", -1.75, 2.6, 0.53], ["Si", 2.77, -0.72, -1.39], ["Zr", -0.55, -0.78, 3.04], ["Zr", 2.79, -0.73, 1.67], ["O", 2.79, -1.96, -0.35]]}}}, "notes": {"on all the methods": ["Charges from +1 to −3 were calculated, in a supercell of 96 atoms whose images lie 11.1 Å apart. There, at one mean-value k-point, away from Γ, VASP relaxed 67 defect structures with PBEsol, and then, with r²SCAN, the best at each charge that the defect held. A relaxation stops, often at its first step in the second functional, once it is predicted to gain under 4 meV more in the first or 8 meV in the second (16 after its first step), and that gain is counted. One that runs out of steps may have up to 50 meV left. The size correction (after Kumagai and Oba) uses a static permittivity of 11.9 to 12.6 by axis. Of the structures in PBEsol, 44 began from random distortions, at charges of +1, 0, −1, −2 and −3. Where PBEsol left other forms near the best there, the lowest few were relaxed in r²SCAN too. Last, six in PBEsol began from the best structure of a nearby charge. That stage found no clearly lower state that is counted.", "Only the nearest neighbours are listed, so longer bonds may be left out.", "Every value leaves out spin–orbit coupling, which in r²SCAN hardly changes the host's gap. It is strong in the 5d shell of Au, so any level or spin that involves that shell is less sure.", "The host was relaxed with its symmetry kept. On a coarser k-mesh that both codes took, VASP's gap with the supercell's PAW files differs from our DFT code's in HSE06 by +0.007 eV (+0.1%), and in DD-RSH-CAM by +0.024 eV (+0.3%).", "DD-RSH-CAM's share of exact exchange comes from the electronic permittivity in r²SCAN, and wasn't made self-consistent. Fitted to the screening in the random-phase approximation on r²SCAN's bands, its inverse range is 1.47 Å⁻¹.", "The search can still miss a lower structure. In 91 settled defects of a random sample, twelve further random starting structures at each charge that they held lowered the least energy at some Fermi level by over 0.1 eV in 11, in r²SCAN's first supercell. The median of those falls was 0.4 eV (17% of the gap), and the largest 1.9 eV. Counting unstable charges too, 27 of 424 states fell by over 0.1 eV. This record's values include no such further random structures.", "To scale any error here, 0.1 eV is 1.6% of this crystal's gap in HSE06. The tests and other runs of ours that the methods' notes cite mostly used earlier builds of the programs."], "on r²SCAN": ["Aligned by the mean electrostatic potential, HSE06's valence-band top lies 0.82 eV below r²SCAN's, and its conduction-band bottom 0.40 eV above r²SCAN's, whose gap is 5.23 eV with the supercell's settings. Unless it is said below, a deep level stays put while those edges move, so its depth changes by that edge's shift.", "With r²SCAN, VASP also relaxed the states that are stable or nearly so in a larger supercell, of 252 atoms whose images lie 14.5 Å apart, and corrected them likewise. That changed their energies by −0.11 eV at +1, −0.02 eV at 0, +0.04 eV at −1, +0.01 eV at −2 and −0.02 eV at −3. The results include those changes, while the structures and the relaxation that follows a capture are the first cell's. Any other charge takes the change of the nearest one that was repeated. Counting from the valence-band top, the first cell alone gave (+1/0) at 1.27 eV; (0/−1) at 2.12 eV; (−1/−2) at 3.53 eV; (−2/−3) at 4.08 eV.", "At a charge of −1, it has 4 O at 1.96 Å, where Si had 4 O at 1.62 Å. At a charge of −2, with one unpaired electron and 51% of the atoms' spin on one Au, it has 4 O at 1.94 to 2.28 Å, where Si had 4 O at 1.62 Å, and lies 0.7 Å off the site. At a charge of 0, with one unpaired electron and 87% of the atoms' spin on one Au and four O, it has 4 O at 1.93 Å, where Si had 4 O at 1.62 Å. At a charge of +1, it has 4 O at 1.88 to 1.90 Å, where Si had 4 O at 1.62 Å. At a charge of −3, it has 2 O at 1.95 Å, where Si had 4 O at 1.62 Å (of which 2 O are now 2.45 Å away), and lies 0.9 Å off the site, and one O atom has moved 0.8 Å away from the defect's site.", "At a charge of −2 the defect can capture a hole from the valence-band top, which frees 3.50 eV. The atoms then move, by 10.5 amu^½ Å in mass-weighted distance, and give 1.02 eV to phonons, so the emission peaks at 2.48 eV. Of that relaxation, 0.34 eV is the correction for the cell's size, mostly for the ions' polarisation beyond it. The motion and its forces are only those within the cell. Any error in HSE06's gap passes into these energies. So this capture's relaxation probably includes a step from one well to another, which one pair of parabolas doesn't describe, and no phonon energy, Huang–Rhys factor, barrier or width is given. This isn't the light of a transition within Au's own d or f shells, which wasn't calculated. The hole is taken from its band's edge, though by this method it first traps itself in this crystal, by 0.32 eV, which would lower the zero-phonon line by as much. In our tests of an earlier version of this method in GaN, emission peaks were 0.15 to 0.9 eV too low, or 4 to 26% of its gap.", "Where Au has a partly filled d or f shell, its levels are less sure, since r²SCAN misplaces such a shell.", "O₂ is taken as no richer than at 1000 K and 1 bar, and all else is at 0 K. With the Fermi level less than 1.30 eV below the conduction-band bottom its energy is below zero, so it would form until it had pushed the Fermi level back.", "The supercell's shape and volume were held, and the strain around this Au reaches its images, so the formation energies may be too high or too low.", "HSE06 often makes so wide a gap too narrow, by a few tenths of an eV or, in the widest, by over 2 eV, so levels may lie further from one edge or both than is given, and one just inside the true gap may be missed. The edges' error also passes into the formation energies of charged states, and of those with a shallow or localised carrier.", "The chemical potentials rest on energies at 0 K in r²SCAN, by our DFT code, of the elements, the host and any competing phases, each relaxed within its symmetry and searched for lower magnetic states in small cells. Those phases were picked from lists of known and predicted crystals by earlier calculations and learned potentials' estimates, so one may have been missed. Unmeasured cells that seem to be only the host with a little of the guest weren't counted."], "on HSE06": ["Our DFT code then relaxed the perfect cell and six of the defect's structures in HSE06, on the same lattice. The perfect cell's atoms moved by up to 0.01 Å, which gained 0.01 eV, and the defect's structures were given the same moves beforehand. The valence-band top and the gap of 6.46 eV are HSE06's by our DFT code for the crystal's own cell, whose atoms were relaxed likewise, but on a k-mesh and with its symmetry kept. That widened the gap by 0.01 eV.", "At each structure's end our DFT code searched for a lower electronic state, with the net spin free. The atoms were held in that search, so it can miss a state that is lower only once they have moved. For the states that count it found none more than 0.03 eV lower.", "At a charge of 0 the defect was also relaxed from the structure and spin that it first had in DD-RSH-CAM, which gave no clearly lower state that it holds tightly.", "With r²SCAN, VASP also relaxed the states that are stable or nearly so in a larger supercell, of 252 atoms whose images lie 14.5 Å apart, and corrected them likewise. That changed their energies by −0.11 eV at +1, −0.02 eV at 0, +0.04 eV at −1, +0.01 eV at −2 and −0.02 eV at −3. HSE06 wasn't run in that cell, and its energies at those charges are given the same changes. Any other charge takes the change of the nearest one that was repeated.", "As the Fermi level rises through the gap, the defect's charge goes from +1 to 0, then −1, then −2, then −3. (+1/0) lies 1.12 eV above the valence-band top and 5.34 eV below the conduction-band bottom. (0/−1) lies 1.93 eV above the valence-band top and 4.53 eV below the conduction-band bottom. (−1/−2) lies 3.43 eV above the valence-band top and 3.02 eV below the conduction-band bottom. (−2/−3) lies 4.04 eV above the valence-band top and 2.42 eV below the conduction-band bottom.", "Counting from the valence-band top, the study from r²SCAN's energies, in HSE06's gap of 6.45 eV on r²SCAN's structure, has (+1/0) at 1.36 eV; (0/−1) at 2.18 eV; (−1/−2) at 3.50 eV; (−2/−3) at 4.05 eV.", "At a charge of −1, it has 4 O at 1.95 Å, where Si had 4 O at 1.62 Å. At a charge of 0, with one unpaired electron and 92% of the atoms' spin on one Au and four O, it has 4 O at 1.90 Å, where Si had 4 O at 1.62 Å. At a charge of −2, with one unpaired electron and 54% of the atoms' spin on one Au, it has 4 O at 1.92 to 2.26 Å, where Si had 4 O at 1.62 Å, and lies 0.7 Å off the site. At a charge of +1, it has 4 O at 1.87 Å, where Si had 4 O at 1.62 Å. At a charge of −3, it has 2 O at 1.94 Å, where Si had 4 O at 1.62 Å (of which 2 O are now 2.46 Å away), and lies 0.9 Å off the site, and one O atom has moved 0.7 Å away from the defect's site.", "The defect's own relaxation in HSE06 gained 0.06 eV at +1, 0.06 eV at 0, 0.02 eV at −1, 0.05 eV at −2 and 0.04 eV at −3.", "At a charge of −2 the defect can capture a hole from the valence-band top, which frees 3.43 eV. The atoms then move, by 10.1 amu^½ Å in mass-weighted distance, and give 1.05 eV to phonons, so the emission peaks at 2.38 eV. Of that relaxation, 0.35 eV is the correction for the cell's size, mostly for the ions' polarisation beyond it. The motion and its forces are only those within the cell. Any error in HSE06's gap passes into these energies. So this capture's relaxation probably includes a step from one well to another, which one pair of parabolas doesn't describe, and no phonon energy, Huang–Rhys factor, barrier or width is given. This isn't the light of a transition within Au's own d or f shells, which wasn't calculated. This hybrid's light, as it's calculated here, wasn't checked against measurement.", "Where Au has a partly filled d or f shell, its levels are less sure, since its starting structures and spins come from semilocal functionals, and a hybrid too can misplace such a shell.", "HSE06 often makes so wide a gap too narrow, by a few tenths of an eV or, in the widest, by over 2 eV, so levels may lie further from one edge or both than is given, and one just inside the true gap may be missed."], "on DD-RSH-CAM": ["Our DFT code then relaxed the perfect cell and seven of the defect's structures in DD-RSH-CAM, on the same lattice. The perfect cell's atoms moved by up to 0.01 Å, which gained 0.12 eV, and the defect's structures were given the same moves beforehand. The valence-band top and the gap of 8.00 eV are DD-RSH-CAM's by our DFT code for the crystal's own cell, whose atoms were relaxed likewise, but on a k-mesh and with its symmetry kept. That narrowed the gap by 0.01 eV. DD-RSH-CAM's share of exact exchange falls from 100% at short range to 26% at long range, which is the inverse of the crystal's electronic permittivity, and is half way between at 0.3 Å. Where a band edge is made of d levels whose shell isn't full, DD-RSH-CAM's gap can be far too wide: by 1 to 3 eV in the monoxides from MnO to NiO (Liu et al., 2020, J. Phys.: Condens. Matter 32, 015502). In our tests it is 0.7 eV too wide in TiO₂, whose shell is empty, and in LiCoO₂, whose cobalt has no moment, it is 6.5 eV where HSE06 gives 4.2.", "At each structure's end our DFT code searched for a lower electronic state, with the net spin free. The atoms were held in that search, so it can miss a state that is lower only once they have moved. For the states that count it found none more than 0.03 eV lower.", "At a charge of 0 the defect was also relaxed from the structure and spin that it first had in HSE06, which gave no clearly lower state that it holds tightly. At a charge of +1 the defect was also relaxed from this hybrid's state at a charge of 0, with a further hole put on another O nearby, which didn't finish soundly.", "With r²SCAN, VASP also relaxed the states that are stable or nearly so in a larger supercell, of 252 atoms whose images lie 14.5 Å apart, and corrected them likewise. That changed their energies by −0.11 eV at +1, −0.02 eV at 0, +0.04 eV at −1, +0.01 eV at −2 and −0.02 eV at −3. DD-RSH-CAM wasn't run in that cell, and its energies at those charges are given the same changes. Any other charge takes the change of the nearest one that was repeated.", "As the Fermi level rises through the gap, the defect's charge goes from +1 to 0, then −1, then −2, then −3. (+1/0) lies 1.66 eV above the valence-band top and 6.34 eV below the conduction-band bottom. (0/−1) lies 2.86 eV above the valence-band top and 5.14 eV below the conduction-band bottom. (−1/−2) lies 4.12 eV above the valence-band top and 3.87 eV below the conduction-band bottom. (−2/−3) lies 5.01 eV above the valence-band top and 2.99 eV below the conduction-band bottom.", "Counting from the valence-band top, the study from r²SCAN's energies, in HSE06's gap of 6.4 eV, has (+1/0) at 1.36 eV; (0/−1) at 2.18 eV; (−1/−2) at 3.50 eV; (−2/−3) at 4.05 eV. That puts (+1/0) 5.09 eV, (0/−1) 4.27 eV, (−1/−2) 2.95 eV and (−2/−3) 2.40 eV below HSE06's conduction-band bottom.", "At a charge of −1, it has 4 O at 1.94 Å, where Si had 4 O at 1.62 Å. At a charge of 0, with one unpaired electron and 87% of the atoms' spin on two O and one Au, it has 4 O at 1.87 to 1.99 Å, where Si had 4 O at 1.62 Å, and lies 0.4 Å off the site. At a charge of −2, with one unpaired electron and 58% of the atoms' spin on one Au, it has 4 O at 1.91 to 2.27 Å, where Si had 4 O at 1.62 Å, and lies 0.7 Å off the site. At a charge of +1, it has 4 O at 1.84 to 1.87 Å, where Si had 4 O at 1.62 Å. At a charge of −3, it has 2 O at 1.94 Å, where Si had 4 O at 1.62 Å (of which 2 O are now 2.47 Å away), and lies 0.9 Å off the site.", "The defect's own relaxation in DD-RSH-CAM gained 0.10 eV at +1, 0.25 eV at 0, 0.05 eV at −1, 0.12 eV at −2 and 0.17 eV at −3.", "At a charge of −2 the defect can capture a hole from the valence-band top, which frees 4.12 eV. The atoms then move, by 10.0 amu^½ Å in mass-weighted distance, and give 1.09 eV to phonons, so the emission peaks at 3.04 eV. Of that relaxation, 0.36 eV is the correction for the cell's size, mostly for the ions' polarisation beyond it. The motion and its forces are only those within the cell. Any error in DD-RSH-CAM's gap passes into these energies. So this capture's relaxation probably includes a step from one well to another, which one pair of parabolas doesn't describe, and no phonon energy, Huang–Rhys factor, barrier or width is given. This isn't the light of a transition within Au's own d or f shells, which wasn't calculated. This hybrid's light, as it's calculated here, wasn't checked against measurement.", "Where Au has a partly filled d or f shell, its levels are less sure, since its starting structures and spins come from semilocal functionals, and a hybrid too can misplace such a shell.", "The search can miss holes that are trapped on separate anions, and the hybrid was given a further start for them only where its notes say so, on one choice of atoms. So a state with several holes may lie lower than any here, by some tenths of an eV or more, which would move or add levels on the valence band's side.", "A further hole began with its spin parallel to the others. "]}, "run_times": ["HSE06 single point, with a search for lower states, in our DFT code, 2 runs (96 atoms): 324 to 385 s each on 8 vCPUs (AMD EPYC, Intel Xeon).", "HSE06 relaxation, with a search for lower states, in our DFT code, 7 runs (96 atoms): 219 to 4,597 s each on 8 vCPUs (AMD EPYC, Intel Xeon).", "HSE06 band edges of the host in our DFT code (12 atoms): 14 s on 16 vCPUs (AMD EPYC).", "HSE06 relaxation of the host's own cell in our DFT code (12 atoms): 37 s on 8 vCPUs (Intel Xeon).", "HSE06 band edges of the host in our DFT code (12 atoms): 145 s on 8 vCPUs (Intel Xeon).", "DD-RSH-CAM single point, with a search for lower states, in our DFT code, 2 runs (96 atoms): 441 to 680 s each on 8 vCPUs (AMD EPYC, Intel Xeon).", "DD-RSH-CAM relaxation, with a search for lower states, in our DFT code, 7 runs (96 atoms): 500 to 9,741 s each on 8 vCPUs (AMD EPYC, Intel Xeon).", "DD-RSH-CAM band edges of the host in our DFT code (12 atoms): 18 s on 16 vCPUs (AMD EPYC).", "DD-RSH-CAM relaxation of the host's own cell in our DFT code (12 atoms): 68 s on 8 vCPUs (AMD EPYC).", "DD-RSH-CAM band edges of the host in our DFT code (12 atoms): 216 s on 8 vCPUs (Intel Xeon).", "DD-RSH-CAM relaxation, with a search for lower states, in our DFT code, which ended unfinished: 21,605 s on 8 vCPUs (Intel Xeon).", "HSE06 single point of a reference in our DFT code, 2 runs (1 to 2 atoms): 11 to 15 s each on 8 vCPUs (AMD EPYC).", "r²SCAN single point, with a search for lower states, in our DFT code, 6 runs (96 atoms): 43 to 633 s each on 8 vCPUs (AMD EPYC, Intel Xeon).", "r²SCAN single point of a reference in our DFT code, 2 runs (1 to 2 atoms): 3 to 7 s each on 8 vCPUs (AMD EPYC, Intel Xeon).", "G₀W₀ of the host in our DFT code (12 atoms): 8 s on 16 vCPUs (AMD EPYC).", "G₀W₀ of a doped supercell in our DFT code, 3 runs (96 atoms): 75 to 289 s each on 16 vCPUs (Intel Xeon)."]}